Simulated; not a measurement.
{"reaction": "Ca(OtBu)2 → Ca(OtBu) + OtBu", "what": "Loss of OtBu from bis(tert-butoxo)calcium as a radical, in the gas", "ligands": {"OtBu": "tert-butoxo"}, "about": "Each species is calculated as one uncharged molecule in vacuum, in its lowest form found, whatever its form in a real solid, liquid or vapour. Molecules are chosen to fill series, and some have never been made.", "series": ["Loss of OtBu from M(OtBu)2 as a radical, in the gas", "Loss of X from CaX2 as a radical, in the gas"], "method": {"program": "The DFT code, in Gaussian basis sets, with all electrons and scalar relativity (X2C).", "structures": "Shapes, conformers and spins were searched with the learned potential OrbMol-v2. The lowest few of each spin were then relaxed in PBE0-D3(BJ), which also gave the harmonic vibrations. That used x2c-TZVPPall on C and H, and the energies' basis on other atoms.", "energies": "Single points on those structures, each with a search for lower electronic states, in x2c-TZVPPall (quadruple zeta from K on) with added diffuse functions, and with no counterpoise correction. Open shells are unrestricted, and so is a singlet where that lowers it. Each species has the spin that is lowest in ωB97M-V, which is the main method. ωB97M(2) is a double hybrid.", "CCSD(T)": "On restricted Hartree–Fock orbitals, in x2c-TZVPPall, plus MP2's change on going to x2c-QZVPPall with added diffuse functions. Hf to Hg instead have cc-pwCVTZ-PP and cc-pwCVQZ-PP, with core potentials. The valence is correlated, with any shells just under it, and the rest is frozen. It isn't extrapolated to a complete basis.", "thermal_terms": "An ideal gas at 1 bar, of rigid rotors with PBE0-D3(BJ)'s unscaled harmonic vibrations. The entropy of modes under about 100 cm⁻¹ is damped by Grimme's formula. Only one conformer counts, so entropies and free energies of floppy molecules are rough. All the methods share these terms, and the spin–orbit shift.", "charges_and_bond_orders": "Intrinsic charges and spin populations come from the DFT code's own form of intrinsic atomic orbitals, and bond orders are Wiberg–Mayer indices in similar orbitals.", "spin_orbit_coupling": "Only degenerate radicals' first-order lowering is counted, from their PBE0 orbitals, or for a free atom from the DFT code's built-in PBE atom."}, "check_against_measurements": "This reaction counts as unchecked, as the check had too few cases like it. On 36 measured main-group bond enthalpies (nearly all to H, halogens or alkyls, and none of them to Ga or In), ωB97M-V is off by a mean of 10 kJ/mol (3.1%), and passes the marks that were set beforehand.", "check_of_the_search": "Of 139 random reactions that were searched again, with 2.5 times the effort and other random starts, 0 of 263 species and 2 of 32 saddles came out over 4 kJ/mol lower. The largest fall in a barrier was 41 kJ/mol (13%). The reaction enthalpies moved by a mean of 0.1 kJ/mol (0.04%). That leaves out 1 whose repeat hadn't ended.", "products_less_reactants": {"enthalpy_at_298_K_kJ_per_mol": {"ωB97M-V": 410.0, "PBE0-D3(BJ)": 381.8, "r²SCAN-D4": 387.3, "ωB97M(2)": 399.7, "CCSD(T)": 416.1}, "agreement": "The 5 values agree on its sign. They span 34 kJ/mol, or 8% of ωB97M-V's.", "its_parts_kJ_per_mol": {"ωB97M-V electronic energy": 417.1, "spin–orbit shift": -0.8, "PBE0-D3(BJ) zero-point energy": -5.4, "heating to 298 K": -0.9}, "PBE0-D3(BJ)_entropy_at_298_K_J_per_mol_K": 154, "ωB97M-V_Gibbs_energy_at_1_bar_kJ_per_mol": {"298 K": 364, "500 K": 330, "700 K": 295}, "D3(BJ)_dispersion's_part_of_PBE0's_value_kJ_per_mol": 2.9}, "the_broken_bond_in_PBE0-D3(BJ)": {"ligand": "OtBu", "distances_Å": {"Ca–O": 2.024}, "bond_order": 0.35, "relaxed_force_constant_N_per_m": 235, "ligand's_intrinsic_charge_e": -0.95, "ligand's_Bader_charge_e": -0.82, "electronic_energy_to_part_the_unrelaxed_fragments_kJ_per_mol": 397, "their_relaxation_afterwards_kJ_per_mol": {"the rest": -3, "the ligand": -6}}, "ceilings_on_the_rate": {"method": "A rough ceiling, as no path was searched: the equilibrium constant, times the rate at which the two products would rejoin if every collision of hard spheres 5 Å across did so, and at most kT/h. A barrier to rejoining, a change of spin or the need to line up makes the real rate lower, perhaps by powers of ten. It's the forward rate alone, in the high-pressure limit, so a small molecule at a reactor's pressure can be far slower, and a surface far faster. The rates aren't checked against measurements, and an error of 10 kJ/mol changes one 8-fold at 300 °C. The methods share their entropies, whose error can be tenfold too, and isn't in the spread.", "200 °C": {"log10_of_the_rate_per_s": {"ωB97M-V": -27.2, "PBE0-D3(BJ)": -24.0, "r²SCAN-D4": -24.6, "ωB97M(2)": -26.0, "CCSD(T)": -27.8}, "spread_across_methods_in_powers_of_ten": 3.8, "in_ωB97M-V": {"set_by": "the products' parting", "ΔH_kJ_per_mol": 408, "log10_of_the_prefactor_of_exp(−ΔH/RT)_per_s": 17.9}}, "300 °C": {"log10_of_the_rate_per_s": {"ωB97M-V": -19.2, "PBE0-D3(BJ)": -16.6, "r²SCAN-D4": -17.1, "ωB97M(2)": -18.2, "CCSD(T)": -19.7}, "spread_across_methods_in_powers_of_ten": 3.1, "in_ωB97M-V": {"set_by": "the products' parting", "ΔH_kJ_per_mol": 407, "log10_of_the_prefactor_of_exp(−ΔH/RT)_per_s": 17.9}}, "400 °C": {"log10_of_the_rate_per_s": {"ωB97M-V": -13.6, "PBE0-D3(BJ)": -11.4, "r²SCAN-D4": -11.8, "ωB97M(2)": -12.8, "CCSD(T)": -14.1}, "spread_across_methods_in_powers_of_ten": 2.7, "in_ωB97M-V": {"set_by": "the products' parting", "ΔH_kJ_per_mol": 405, "log10_of_the_prefactor_of_exp(−ΔH/RT)_per_s": 17.9}}}, "species": [{"species": "Ca(OtBu)2", "name": "bis(tert-butoxo)calcium", "formula": "C8H18CaO2", "spin": "singlet", "starts_relaxed": {"by the learned potential": 32, "by DFT, until clearly higher": 2}, "in_PBE0-D3(BJ)": {"bonds_to_the_centre": [{"ligand": "OtBu", "count": 2, "distances_Å": {"Ca–O": 2.024}, "bond_order": 0.35, "relaxed_force_constant_N_per_m": 235, "ligand's_intrinsic_charge_e": -0.95}], "angles_degrees": {"O–Ca–O": [167]}, "centre's_charge_e": {"intrinsic": 1.9, "Bader": 1.63}, "dipole_moment_D": 1.17, "highest_filled_level_eV": -6.58, "orbital_gap_eV": 5.26, "zero_point_energy_kJ_per_mol": 654.2, "entropy_at_298_K_J_per_mol_K": 529, "strongest_harmonic_infrared_bands_[cm⁻¹,km/mol]": [[535, 203], [1048, 455], [1246, 525], [3033, 153], [3119, 441]], "atoms_Å": "Ca 0.000 0.000 0.000; C 4.073 -0.639 -0.533; C 3.134 -1.244 0.510; C 3.143 -2.767 0.383; C 3.602 -0.846 1.909; O 1.846 -0.771 0.302; H 4.065 0.450 -0.454; H 5.102 -0.986 -0.407; H 3.739 -0.912 -1.537; H 2.801 -3.059 -0.613; H 4.141 -3.184 0.540; H 2.467 -3.206 1.120; H 2.930 -1.268 2.660; H 3.589 0.241 2.010; H 4.615 -1.199 2.117; C -2.826 2.956 0.745; C -2.719 2.007 -0.448; C -2.527 2.818 -1.729; C -3.999 1.178 -0.556; O -1.635 1.161 -0.271; H -2.954 2.383 1.666; H -1.910 3.546 0.834; H -3.670 3.643 0.647; H -1.610 3.407 -1.663; H -3.362 3.501 -1.910; H -2.442 2.146 -2.586; H -3.926 0.491 -1.402; H -4.882 1.806 -0.698; H -4.138 0.589 0.353"}}, {"species": "Ca(OtBu)", "name": "(tert-butoxo)calcium", "formula": "C4H9CaO", "spin": "doublet", "⟨S²⟩_in_ωB97M-V": 0.75, "starts_relaxed": {"by the learned potential": 24, "by DFT, until clearly higher": 1}, "in_PBE0-D3(BJ)": {"bonds_to_the_centre": [{"ligand": "OtBu", "count": 1, "distances_Å": {"Ca–O": 1.96}, "bond_order": 0.4, "relaxed_force_constant_N_per_m": 283, "ligand's_intrinsic_charge_e": -0.98}], "centre's_charge_e": {"intrinsic": 0.97, "Bader": 0.79}, "centre's_intrinsic_spin_population": 0.97, "dipole_moment_D": 1.1, "highest_filled_level_eV": -3.92, "orbital_gap_eV": 2.27, "zero_point_energy_kJ_per_mol": 327.6, "entropy_at_298_K_J_per_mol_K": 360, "strongest_harmonic_infrared_bands_[cm⁻¹,km/mol]": [[1057, 170], [1250, 284], [1379, 53], [3037, 50], [3124, 186]], "atoms_Å": "Ca 0.000 0.000 0.000; C 1.008 3.999 0.004; C 0.827 3.034 -1.165; C -0.286 3.534 -2.081; C 2.132 2.922 -1.949; O 0.482 1.777 -0.672; H 1.280 5.000 -0.338; H 1.794 3.636 0.669; H 0.081 4.070 0.576; H -0.429 2.837 -2.909; H -1.224 3.603 -1.525; H -0.057 4.519 -2.494; H 2.441 3.887 -2.358; H 2.010 2.219 -2.777; H 2.927 2.551 -1.299"}}, {"species": "OtBu", "name": "tert-butoxyl radical", "formula": "C4H9O", "smiles": "CC(C)(C)[O]", "spin": "doublet", "⟨S²⟩_in_ωB97M-V": 0.754}], "run_times": ["search over shapes, conformers and spins, with the learned potential OrbMol-v2, 3 runs (14 to 29 atoms): 17 to 133 s each on 4 vCPUs (AMD EPYC, Intel Xeon).", "PBE0-D3(BJ) relaxations and vibrations, in the DFT code (29 atoms): 176 s on 16 vCPUs (AMD EPYC).", "single points in four functionals, with PBE0's charges and bond orders, in the DFT code (29 atoms): 155 s on 16 vCPUs (AMD EPYC).", "PBE0-D3(BJ) relaxations and vibrations, in the DFT code (15 atoms): 162 s on 8 vCPUs (AMD EPYC).", "single points in four functionals, with PBE0's charges and bond orders, in the DFT code (15 atoms): 199 s on 8 vCPUs (AMD EPYC).", "PBE0-D3(BJ) relaxations and vibrations, in the DFT code (14 atoms): 50 s on 4 vCPUs (AMD EPYC).", "single points in four functionals, with PBE0's charges and bond orders, in the DFT code (14 atoms): 85 s on 4 vCPUs (AMD EPYC).", "CCSD(T) in a triple-zeta basis, and MP2 in a quadruple-zeta one, in the DFT code (29 atoms): 45 s on one H200.", "CCSD(T) in a triple-zeta basis, and MP2 in a quadruple-zeta one, in the DFT code, 2 runs (14 to 15 atoms): 158 to 536 s each on 16 vCPUs (AMD EPYC).", "PBE0-D3(BJ) single points of the two unrelaxed fragments, in the DFT code (14 atoms): 23 s on 8 vCPUs (AMD EPYC)."]}